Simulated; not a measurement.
{"title": "Co-reactant's ligand exchange, on α-cristobalite SiO₂(101) with 4.9 single silanols per nm²: first SiH₂(NHtBu)₂ binds at O–H and loses NHtBu as tBuNH₂; and in this step H₂O replaces the grafted group's NHtBu with OH, releasing tBuNH₂, helped by one H₂O from the gas, which passes the proton on", "sort": "co-reactant's ligand exchange", "process": "Steps of this sort occur in a co-reactant's half-cycle of atomic layer deposition. These molecules and this surface are one of many combinations that were calculated for comparison, and need not be a working process.", "equation": "O–SiH₂(NHtBu)* + H₂O + H₂O → O–SiH₂(OH)* + tBuNH₂ + H₂O", "notation": "A star marks what is bound to the surface. The atoms before a grafted atom count the surface's hydrogens that its ligands have taken, and it may be bonded to more. NHtBu is tert-butylamido. Energies from the gas include the helping molecule's own adsorption.", "surface": "α-cristobalite SiO₂(101) with 4.9 single silanols per nm², carrying the product of O–H* + SiH₂(NHtBu)₂ → O–SiH₂(NHtBu)* + tBuNH₂. Its Si atom is bonded to one O of the face's own", "molecules": ["SiH₂(NHtBu)₂, bis(tert-butylamino)silane (BTBAS)", "H₂O, water", "tBuNH₂, tert-butylamine"], "series": [{"series": "on α-cristobalite SiO₂(101) with 4.9 single silanols per nm²: first SiH₂L₂ binds at O–H and loses L as HL; and in this step H₂O replaces the grafted group's L with OH, releasing HL, helped by one H₂O from the gas, which passes the proton on", "what_changes": "the ligand L", "here": "NHtBu"}, {"series": "on α-cristobalite SiO₂(101) with 4.9 single silanols per nm²: first SiH₂(NHtBu)₂ binds at O–H and loses NHtBu as tBuNH₂; and in this step H₂O replaces the grafted group's NHtBu with OH, releasing tBuNH₂, with or without a helper, whose own adsorption counts in energies from the gas", "what_changes": "the helping molecule", "here": "one H₂O from the gas, which passes the proton on"}], "method": {"slab": "The slab was cut from the bulk crystal, with two sheets of tetrahedra. Its lowest layers are held at the bulk's places, and their cut bonds are capped with H. Its top was annealed with the learned potential PET-MAD-S 1.6, and r²SCAN+rVV10 then chose among several forms. The cell has r²SCAN+rVV10's own lattice constants. For this record DFT relaxed all but the 40 held atoms of the slab's 129 (Si₃₃C₄H₂₇NO₆₄), in a periodic cell of 12.86 by 12.86 Å at 99° (1.63 nm²) that is 25 Å high.", "dft": "Plane-wave PAW DFT in our DFT code, with a cutoff of 540 eV (around which the plane waves fade out), the Γ point alone, Gaussian smearing of 0.01 eV and a dipole correction. Each gas is one molecule in a box, at the same cutoff. Structures were converged on r²SCAN+rVV10's own forces, to 0.03 eV/Å unless a doubt says otherwise, by our optimiser, in which a learned potential only chooses the next point. Each energy is then a single point with a search for lower electronic states, magnetic ones included. The values in HSE06-D3(BJ), rev-vdW-DF2, RPBE and ωB97M-V are such single points on r²SCAN+rVV10's structures, and not those methods' own minima or saddles. RPBE has no dispersion term, so can put a state that dispersion binds, as it does a large adsorbed molecule, far too high.", "search": "Paths were searched with the potential PET-MAD (PET-MAD-S 1.6, learned from r²SCAN without spin), with D3(BJ) added. From 1 choice of reacting atoms it relaxed 224 poses with the bonds half made, tried to climb from 32 of them to saddles, and drove the bonds from 20 other starts, and found 51 paths, repeats included. A second learned potential made 162 further searches for saddles and relaxed 200 poses of the adsorbed gas. The path that is given began as the second potential's proposal. 7 of the lowest paths were then tried in DFT. The record gives one that runs downhill from the gas if there is one, and otherwise the lowest, preferring those without side reactions. Each saddle has a negative curvature in DFT, and was followed down on both sides. A lower path, or another reaction altogether, may exist. Any barrier between the gas and the path's start wasn't searched for in DFT.", "clusters": "A value “on a cluster” is the slab's in ωB97M-V, plus the named method's less ωB97M-V's on C4H17NO3Si, which is cut from each structure around the reacting atoms, with H on its 1 cut bonds. A gas is its own cluster. Those runs are our DFT code's, all-electron and scalar-relativistic, with the functionals in x2c-TZVPPall with added diffuse functions, and with no counterpoise correction. CCSD(T) is on restricted Hartree–Fock orbitals, with a frozen core and frozen natural orbitals, in x2c-TZVPPall, and MP2 adds the step to x2c-QZVPPall with diffuse functions, without extrapolating. Whatever the cluster leaves out, such as most of a molecule's binding by dispersion, stays the hybrid's. As a test of the cut, the change from r²SCAN+rVV10 to ωB97M-V in the reaction energy differs by 0.01 eV between cluster and slab, or 7% of that value.", "zero_point_terms": "They are harmonic, from the vibrations of 13 atoms at and around the reacting bonds, with all the others held. Each is for r²SCAN+rVV10's own states, and needn't suit a method whose value is between others. None is given for a value whose free molecule isn't wholly among those atoms.", "warnings": "The optimiser's points go through the program's interface for dynamics, which can warn of a trajectory's energy whenever the search jumps to an unrelated structure. A real change of electronic state at a given structure shows against its single point, and is then listed as a doubt."}, "known_errors": ["This sort of step missed our check against measurements. Against 4 measured apparent activation energies, of silanes with silica's OH and of water with Al–CH₃, with zero-point terms added, r²SCAN+rVV10 was off by 0.27 eV on average (31% of their mean size), and too low in 2. On the same structures the error was 0.26 eV (30%) in HSE06-D3(BJ), 0.28 eV (33%) in rev-vdW-DF2, 0.48 eV (56%) in RPBE. Of 5 differences over 0.3 eV between those cases, r²SCAN+rVV10 had the right sign in 3, and was off by 0.45 eV (55%) on average. One reference was measured in supercritical CO₂, and one is our slope through two measured rates. No barrier of a metal precursor, or on a nitride, was checked. As a rough test of energies, one molecule's ligand exchanges in r²SCAN+rVV10 released this share of a whole cycle's measured heat, which includes the film's condensation: 72% for Al₂O₃.", "In 97 random steps of this kind, searched with one potential, a second search with twice the tries found a path more than 0.1 eV lower, or one with no barrier, in 16, where barriers averaged 0.9 eV. Three slower ones hadn't ended, and neither search can find a mechanism that wasn't among its routes.", "On our structures, mostly of non-metals, VASP's single points repeated 133 of r²SCAN+rVV10's barriers to 0.008 eV on average (1% of their mean size), and 159 reaction energies to 0.012 eV (1%). A finer k-mesh moved such values by under 0.01 eV on average (under 1%), and by 0.17 eV at most.", "Energies are electronic ones, extrapolated to no smearing, with no zero-point, thermal or entropy terms and no spin–orbit coupling. They hold for this slab and coverage, and the slab's size wasn't varied for this case."], "doubts": ["Some of these results are doubtful; see the notes after them."], "reacting_bonds": {"site_and_mechanism": "at the grafted Si, with H₂O passing the proton on", "bonds_to_form": ["H131–O133", "H134–N119", "Si112–O130"], "bonds_to_break": ["O133–H134", "O130–H131"], "bonds_free_to_break_or_stay": ["Si112–N119"]}, "outcome": "Two saddles were found on the path. The path's largest rise is from the path's end to the products apart.", "values": [{"quantity": "barrier", "definition": "The energy of saddle 2 less that of the adsorbed complex. It's the path's largest rise from a minimum to a later saddle. The path itself starts 0.46 eV above the latter, and no barrier between those two was calculated. In ωB97M-V, another of the path's saddles or minima gives a larger value, which is the one given.", "eV": null}, {"quantity": "saddle's energy from the gas", "definition": "The energy of saddle 2 less that of the reactants apart. It's negative where the saddle lies below the gas's level. In ωB97M-V, another of the path's saddles or minima gives a larger value, which is the one given.", "eV": null}, {"quantity": "reverse barrier", "definition": "The energy of saddle 2 less that of the path's end. It's the largest such rise on the way back from the path's end. In ωB97M-V, another of the path's saddles or minima gives a larger value, which is the one given.", "eV": null}, {"quantity": "largest rise", "definition": "Each method's own largest rise from one state to a later one, between the reactants and the products, among the states that it calculated. In r²SCAN+rVV10 it's from the path's end to the products apart.", "eV": null}, {"quantity": "adsorption energy", "definition": "The energy of the adsorbed complex less that of the reactants apart. It's negative where the gas binds, before it reacts. Only places near the reacting sites were searched.", "eV": {"r²SCAN+rVV10": -1.26, "CCSD(T) on a cluster": -1.12, "HSE06-D3(BJ)": -1.2, "rev-vdW-DF2": -1.16, "RPBE": -0.59, "ωB97M-V": -1.13}, "agreement": "The slab's 4 methods with dispersion agree on the sign, and span 0.13 eV, or 10% of r²SCAN+rVV10's value. RPBE, without dispersion, has the same sign as r²SCAN+rVV10.", "zero_point_term_to_add_eV": {"r²SCAN+rVV10": 0.21}}, {"quantity": "reaction energy", "definition": "The energy of the products apart less that of the reactants apart. It's negative where the step releases energy. The surface after was relaxed from this path's end, and may not be in its lowest form.", "eV": {"r²SCAN+rVV10": -0.13, "CCSD(T) on a cluster": -0.1, "HSE06-D3(BJ)": -0.09, "rev-vdW-DF2": -0.09, "RPBE": -0.59, "ωB97M-V": -0.1}, "agreement": "The slab's 4 methods with dispersion agree on the sign, and span 0.04 eV, or 31% of r²SCAN+rVV10's value. RPBE, without dispersion, has the same sign as r²SCAN+rVV10."}, {"quantity": "reaction energy to the lowest product found", "definition": "The same equation's energy, to the lowest product of a separate search over sites and conformers, which a learned potential proposed and DFT relaxed. No path to that product was calculated. This case's series take this value. Its route or site, before it relaxed: at the grafted Si, with H₂O passing the proton on. In it Si112 is bonded to H114, H113, O104 and O130; O130 is bonded to H132 and Si112.", "eV": {"r²SCAN+rVV10": -0.34, "HSE06-D3(BJ)": -0.27, "rev-vdW-DF2": -0.31, "RPBE": -0.69, "ωB97M-V": -0.32}, "agreement": "The slab's 4 methods with dispersion agree on the sign, and span 0.07 eV, or 21% of r²SCAN+rVV10's value. RPBE, without dispersion, has the same sign as r²SCAN+rVV10."}, {"quantity": "reaction energy before anything leaves", "definition": "The energy of the path's end less that of the reactants apart.", "eV": {"r²SCAN+rVV10": -1.38, "CCSD(T) on a cluster": -1.22, "HSE06-D3(BJ)": -1.26, "rev-vdW-DF2": -1.19, "RPBE": -0.59, "ωB97M-V": -1.26}, "agreement": "The slab's 4 methods with dispersion agree on the sign, and span 0.19 eV, or 14% of r²SCAN+rVV10's value. RPBE, without dispersion, has the same sign as r²SCAN+rVV10.", "zero_point_term_to_add_eV": {"r²SCAN+rVV10": 0.29}}, {"quantity": "desorption energy of what leaves", "definition": "The energy of the products apart less that of the path's end. It includes the surface's relaxation afterwards, and no barrier to it was searched for.", "eV": {"r²SCAN+rVV10": 1.24, "CCSD(T) on a cluster": 1.13, "HSE06-D3(BJ)": 1.17, "rev-vdW-DF2": 1.1, "RPBE": 0.0, "ωB97M-V": 1.16}, "agreement": "The slab's 4 methods with dispersion agree on the sign, and span 0.14 eV, or 11% of r²SCAN+rVV10's value."}], "notes": ["Where two minima follow each other on the path, the saddle between them wasn't located. They can differ in conformation or in bonding.", "No rate is given, since the barrier or the vibrations that were calculated don't support one."], "states": {"about": "All of these are r²SCAN+rVV10's, unless a key names another method. An atom's number is its place in the cell, and a bonded neighbour is any atom within about 1.3 times the sum of the covalent radii, which at a saddle can be a mere contact. Energies count from the surface before the step, with any arriving gas far away. An imaginary wavenumber is from DFT's curvature along a direction that the optimiser's model gave, so its size is a lower limit. Stiff vibrations are the harmonic ones above 1300 cm⁻¹, of the atoms around the reacting bonds alone. A slab's gap and edges are those of the whole thin slab at its k-points, surface states and underside included, so they aren't the material's own. Where a molecule has no bound empty level, its LUMO is a state of its box. The dipole is the whole cell's, and is positive where its positive end is on top.", "in_order": [{"state": "the surface before the step", "is": "a minimum", "lengths_Å": {"Si112–N119": 1.74}, "stiff_vibrations_per_cm": [1398, 2215, 2223, 3416], "bonded_neighbours_Å": {"Si112": "H114 1.48, H113 1.48, O104 1.63, N119 1.74", "N119": "H129 1.02, C116 1.49, Si112 1.74"}, "bader_charges_e": {"Si112": 3.06, "N119": -1.55}, "gap_eV": {"r²SCAN+rVV10": 5.26, "HSE06-D3(BJ)": 6.12}, "band_edges_from_the_vacuum_eV": {"r²SCAN+rVV10": {"highest_filled": -6.43, "lowest_empty": -1.17}, "HSE06-D3(BJ)": {"highest_filled": -7.11, "lowest_empty": -0.99}}, "dipole_e_Å": 0.28}, {"state": "the first arriving gas", "is": "a molecule of H₂O", "lengths_Å": {"O130–H131": 0.96}, "stiff_vibrations_per_cm": [1642, 3811, 3913], "bonded_neighbours_Å": {"O130": "H131 0.96, H132 0.96", "H131": "O130 0.96"}, "bader_charges_e": {"O130": -1.13, "H131": 0.57}, "homo_lumo_gap_eV": {"r²SCAN+rVV10": 7.22, "HSE06-D3(BJ)": 7.97}}, {"state": "the second arriving gas", "is": "a molecule of H₂O", "lengths_Å": {"O133–H134": 0.96}, "stiff_vibrations_per_cm": [1642, 3811, 3913], "bonded_neighbours_Å": {"O133": "H134 0.96, H135 0.96", "H134": "O133 0.96"}, "bader_charges_e": {"O133": -1.13, "H134": 0.57}, "homo_lumo_gap_eV": {"r²SCAN+rVV10": 7.22, "HSE06-D3(BJ)": 7.97}}, {"state": "the adsorbed complex", "is": "a minimum off the path, the lowest that was found with the gas whole, which may lie at another site", "energy_eV": -1.26, "lengths_Å": {"H131–O133": 2.81, "O133–H134": 0.98, "O130–H131": 0.97, "O133–H109": 1.73, "H134–O98": 1.78}, "bonded_neighbours_Å": {"O98": "H101 1.03, Si74 1.62", "H109": "O105 0.99", "O130": "H132 0.96, H131 0.97", "H131": "O130 0.97", "O133": "H135 0.98, H134 0.98", "H134": "O133 0.98"}, "bader_charges_e": {"O98": -1.51, "H109": 0.64, "O130": -1.18, "H131": 0.62, "O133": -1.26, "H134": 0.64, "sum over the atoms from the gas": 0.02}, "gap_eV": {"r²SCAN+rVV10": 5.4, "HSE06-D3(BJ)": 6.17}, "dipole_e_Å": 0.49}, {"state": "the path's start", "is": "a minimum", "energy_eV": -0.8, "lengths_Å": {"H131–O133": 1.78, "H134–N119": 1.77, "Si112–O130": 4.75, "O133–H134": 1.0, "O130–H131": 0.98, "Si112–N119": 1.74}}, {"state": "saddle 1", "is": "a saddle", "energy_eV": -0.43, "lengths_Å": {"H131–O133": 1.88, "H134–N119": 1.18, "Si112–O130": 3.32, "O133–H134": 1.38, "O130–H131": 0.97, "Si112–N119": 1.8}, "angles_deg": {"H134–O133–H131": 92, "O130–H131–O133": 169, "O133–H134–N119": 167, "Si112–N119–H134": 108, "H131–O130–Si112": 77, "N119–Si112–O130": 90}, "imaginary_wavenumber_per_cm": 156, "bonded_neighbours_Å": {"Si112": "H114 1.47, H113 1.48, O104 1.61, N119 1.80", "N119": "H129 1.03, H134 1.18, C116 1.51, Si112 1.80", "O130": "H132 0.96, H131 0.97", "H131": "O130 0.97", "O133": "H135 0.96", "H134": "N119 1.18"}, "bader_charges_e": {"Si112": 3.05, "N119": -1.47, "O130": -1.19, "H131": 0.6, "O133": -1.24, "H134": 0.55}, "gap_eV": {"r²SCAN+rVV10": 5.6, "HSE06-D3(BJ)": 6.68}, "dipole_e_Å": 0.64}, {"state": "intermediate 1", "is": "a minimum", "energy_eV": -0.47, "lengths_Å": {"H131–O133": 1.75, "H134–N119": 1.04, "Si112–O130": 2.88, "O133–H134": 1.89, "O130–H131": 0.98, "Si112–N119": 1.83}}, {"state": "intermediate 2", "is": "a minimum", "energy_eV": -0.47, "lengths_Å": {"H131–O133": 1.71, "H134–N119": 1.06, "Si112–O130": 2.91, "O133–H134": 1.76, "O130–H131": 0.98, "Si112–N119": 1.83}}, {"state": "saddle 2", "is": "a saddle", "energy_eV": -0.43, "lengths_Å": {"H131–O133": 1.54, "H134–N119": 1.04, "Si112–O130": 2.39, "O133–H134": 1.9, "O130–H131": 1.02, "Si112–N119": 1.84}, "angles_deg": {"H134–O133–H131": 67, "O130–H131–O133": 165, "O133–H134–N119": 176, "Si112–N119–H134": 109, "H131–O130–Si112": 113, "N119–Si112–O130": 80}, "imaginary_wavenumber_per_cm": 86, "bonded_neighbours_Å": {"Si112": "H114 1.47, H113 1.49, O104 1.61, N119 1.84", "N119": "H129 1.03, H134 1.04, C116 1.52, Si112 1.84", "O130": "H132 0.96, H131 1.02", "H131": "O130 1.02", "O133": "H135 0.96", "H134": "N119 1.04"}, "bader_charges_e": {"Si112": 3.06, "N119": -1.36, "O130": -1.24, "H131": 0.64, "O133": -1.25, "H134": 0.48}, "gap_eV": {"r²SCAN+rVV10": 5.86, "HSE06-D3(BJ)": 6.74}, "dipole_e_Å": 0.78}, {"state": "the path's end", "is": "a minimum", "energy_eV": -1.38, "lengths_Å": {"H131–O133": 0.99, "H134–N119": 1.02, "Si112–O130": 1.7, "O133–H134": 2.98, "O130–H131": 1.67, "Si112–N119": 2.08}, "bonded_neighbours_Å": {"Si112": "H113 1.49, H114 1.52, O104 1.66, O130 1.70, N119 2.08", "N119": "H129 1.02, H134 1.02, C116 1.50, Si112 2.08", "O130": "H132 0.96, Si112 1.70", "H131": "O133 0.99", "O133": "H135 0.96, H131 0.99", "H134": "N119 1.02"}, "bader_charges_e": {"Si112": 3.11, "N119": -1.21, "O130": -1.41, "H131": 0.65, "O133": -1.22, "H134": 0.42}, "gap_eV": {"r²SCAN+rVV10": 5.13, "HSE06-D3(BJ)": 5.81}, "dipole_e_Å": 0.57}, {"state": "the surface after the step", "is": "a minimum", "lengths_Å": {"Si112–O130": 1.64}, "stiff_vibrations_per_cm": [2232, 2282, 3563], "bonded_neighbours_Å": {"Si112": "H113 1.47, H114 1.48, O104 1.63, O130 1.64", "O130": "H132 0.97, Si112 1.64"}, "bader_charges_e": {"Si112": 3.1, "O130": -1.48}, "gap_eV": {"r²SCAN+rVV10": 6.46, "HSE06-D3(BJ)": 7.42}, "band_edges_from_the_vacuum_eV": {"r²SCAN+rVV10": {"highest_filled": -7.79, "lowest_empty": -1.33}, "HSE06-D3(BJ)": {"highest_filled": -8.63, "lowest_empty": -1.21}}, "dipole_e_Å": 0.18}, {"state": "the first leaving gas", "is": "a molecule of C₄H₁₁N", "lengths_Å": {"H134–N119": 1.02}, "stiff_vibrations_per_cm": [1645, 3463, 3539], "bonded_neighbours_Å": {"N119": "H134 1.02, H129 1.02, C116 1.47", "H134": "N119 1.02"}, "bader_charges_e": {"N119": -1.03, "H134": 0.33}, "homo_lumo_gap_eV": {"r²SCAN+rVV10": 5.49, "HSE06-D3(BJ)": 5.94}}, {"state": "the second leaving gas", "is": "a molecule of H₂O", "lengths_Å": {"H131–O133": 0.96}, "stiff_vibrations_per_cm": [1642, 3810, 3912], "bonded_neighbours_Å": {"H131": "O133 0.96", "O133": "H135 0.96, H131 0.96"}, "bader_charges_e": {"H131": 0.57, "O133": -1.14}, "homo_lumo_gap_eV": {"r²SCAN+rVV10": 7.22, "HSE06-D3(BJ)": 7.97}}]}, "structures": {"about": "Positions in Å of the reacting groups and the atoms that hold them, with the vacuum along +z. The slab is periodic in its plane, so two bonded atoms may be printed a cell apart. The minima and saddles are r²SCAN+rVV10's.", "the path's start": "O104 4.91 11.63 14.29; Si112 4.09 11.56 15.69; H113 2.97 12.54 15.70; H114 5.00 11.88 16.81; C115 3.00 9.94 18.21; C116 2.63 9.36 16.85; C117 1.19 9.74 16.51; C118 2.75 7.84 16.85; N119 3.59 9.90 15.84; H120 2.36 9.51 18.98; H121 4.04 9.70 18.47; H122 2.88 11.02 18.24; H123 0.89 9.29 15.56; H124 0.50 9.36 17.27; H125 1.06 10.83 16.47; H126 2.03 7.41 17.54; H127 3.75 7.52 17.16; H128 2.56 7.43 15.86; H129 3.48 9.43 14.94; O130 8.52 9.93 16.21; H131 7.57 9.72 16.30; H132 8.57 10.83 15.89; O133 6.08 8.76 16.21; H134 5.16 9.16 16.19; H135 6.06 8.05 16.86", "saddle 1": "O104 4.93 11.67 14.25; Si112 4.43 11.53 15.77; H113 3.10 12.15 15.96; H114 5.39 12.02 16.78; C115 3.78 9.82 18.36; C116 3.43 9.14 17.05; C117 1.96 9.33 16.69; C118 3.74 7.65 17.12; N119 4.29 9.75 15.96; H120 3.22 9.36 19.18; H121 4.84 9.74 18.58; H122 3.51 10.88 18.35; H123 1.74 8.86 15.73; H124 1.33 8.87 17.44; H125 1.71 10.39 16.64; H126 3.08 7.17 17.84; H127 4.77 7.47 17.43; H128 3.60 7.17 16.15; H129 3.98 9.35 15.06; O130 7.74 11.27 15.61; H131 7.45 10.34 15.62; H132 7.81 11.49 14.67; O133 6.58 8.68 15.71; H134 5.37 9.29 15.98; H135 6.81 8.08 16.42", "saddle 2": "O104 5.08 11.75 14.32; Si112 4.34 11.64 15.75; H113 2.98 12.19 15.50; H114 4.77 12.34 16.96; C115 4.09 9.31 18.27; C116 3.17 9.27 17.07; C117 1.92 10.11 17.29; C118 2.81 7.84 16.69; N119 3.94 9.84 15.89; H120 3.57 8.90 19.14; H121 4.99 8.72 18.10; H122 4.40 10.33 18.51; H123 1.31 10.16 16.39; H124 1.32 9.64 18.08; H125 2.16 11.12 17.61; H126 2.28 7.36 17.53; H127 3.70 7.26 16.46; H128 2.15 7.81 15.82; H129 3.43 9.61 15.03; O130 6.47 10.80 16.42; H131 6.64 9.85 16.12; H132 7.13 11.34 15.95; O133 6.49 8.40 15.60; H134 4.82 9.29 15.80; H135 6.62 7.71 16.26", "the path's end": "O104 4.86 11.54 14.22; Si112 4.54 11.76 15.83; H113 3.22 12.36 16.19; H114 5.38 13.02 16.05; C115 3.66 8.34 17.38; C116 2.68 9.23 16.62; C117 1.98 10.19 17.57; C118 1.65 8.35 15.91; N119 3.42 10.02 15.58; H120 3.11 7.75 18.11; H121 4.16 7.66 16.69; H122 4.41 8.94 17.91; H123 1.30 10.86 17.03; H124 1.39 9.63 18.30; H125 2.70 10.81 18.12; H126 1.10 7.75 16.62; H127 2.15 7.68 15.20; H128 0.94 8.96 15.35; H129 2.71 10.41 14.95; O130 5.50 10.83 16.88; H131 6.26 9.47 16.26; H132 6.18 11.40 17.24; O133 6.69 8.66 15.89; H134 3.94 9.36 15.00; H135 6.65 8.00 16.60"}, "notes_on_the_results": {"doubts": ["The path's start lies 0.46 eV above the adsorbed complex. No path up to it was converged, so a higher saddle may lie there. Or a much easier way may start from that complex.", "Another proposed path, which might be lower, came to nothing in DFT. It reacted in another way first."]}, "run_times": ["search for the lowest product with the learned potential PET-MAD and D3(BJ), 2 runs (135 to 145 atoms): 534 to 900 s each on 16 vCPUs (AMD EPYC, Intel Xeon).", "first guesses at the step's saddles with the learned potential PET-MAD and D3(BJ), 2 runs (135 to 145 atoms): 511 to 594 s each on 16 vCPUs (AMD EPYC).", "relaxations with a learned potential, and not DFT, 3 runs (116 to 135 atoms): 29 to 77 s each on one shared H100.", "checks of the proposed structures with the learned potential PET-MAD and D3(BJ), 3 runs (135 to 145 atoms): 75 to 461 s each on 8 vCPUs (AMD EPYC).", "r²SCAN+rVV10 relaxation in our DFT code, with the learned potential PET-MAD choosing the steps, 16 runs (112 to 135 atoms): 32 to 328 s each on 16 vCPUs (AMD EPYC, AMD EPYC 9755, Intel Xeon, Intel Xeon 6975P-C, Intel Xeon Platinum 8259CL).", "r²SCAN+rVV10 single point in our DFT code, with a search for lower electronic states, 22 runs (112 to 135 atoms): 43 to 121 s each on 16 vCPUs (AMD EPYC, Intel Xeon, Intel Xeon 6975P-C).", "r²SCAN+rVV10 relaxation of a molecule in our DFT code, with the learned potential PET-MAD choosing the steps (33 atoms): 33 s on 16 vCPUs (AMD EPYC).", "r²SCAN+rVV10 single point of a molecule in our DFT code, with a search for lower electronic states (33 atoms): 30 s on 16 vCPUs (AMD EPYC).", "search for the step's paths with the learned potential PET-MAD and D3(BJ) (135 atoms): 3,575 s on 16 vCPUs (AMD EPYC).", "searches for saddles and their ends with a learned potential, and not DFT, 3 runs (135 atoms): 36 to 285 s each on one shared H100.", "turning groups about their bonds, with no energies: 3 s on 4 vCPUs (AMD EPYC).", "r²SCAN+rVV10 relaxation of a molecule in our DFT code, with the learned potential PET-MAD choosing the steps, 4 runs (3 to 16 atoms): 12 to 28 s each on 8 vCPUs (AMD EPYC).", "r²SCAN+rVV10 single point of a molecule in our DFT code, with a search for lower electronic states, 4 runs (3 to 16 atoms): 15 to 30 s each on 8 vCPUs (AMD EPYC).", "r²SCAN+rVV10 search for saddles and their ends in our DFT code, with the learned potential PET-MAD choosing the steps, 2 runs (135 atoms): 267 to 6,784 s each on 16 vCPUs (AMD EPYC, Intel Xeon 6975P-C).", "rev-vdW-DF2 single point in our DFT code, with a search for lower electronic states, 2 runs (116 to 129 atoms): 53 to 109 s each on 16 vCPUs (AMD EPYC, Intel Xeon).", "RPBE single point in our DFT code, with a search for lower electronic states, 2 runs (116 to 129 atoms): 42 to 43 s each on 16 vCPUs (AMD EPYC).", "HSE06-D3(BJ) single point in our DFT code, with a search for lower electronic states (116 atoms): 202 s on 16 vCPUs (Intel Xeon).", "ωB97M-V single point in our DFT code, with a search for lower electronic states (116 atoms): 1,397 s on 16 vCPUs (Intel Xeon).", "rev-vdW-DF2 single point of a molecule in our DFT code, with a search for lower electronic states, 3 runs (3 to 16 atoms): 10 to 16 s each on 8 vCPUs (AMD EPYC).", "RPBE single point of a molecule in our DFT code, with a search for lower electronic states, 3 runs (3 to 16 atoms): 6 to 10 s each on 8 vCPUs (AMD EPYC).", "HSE06-D3(BJ) single point of a molecule in our DFT code, with a search for lower electronic states, 3 runs (3 to 16 atoms): 10 to 28 s each on 8 vCPUs (AMD EPYC).", "ωB97M-V single point of a molecule in our DFT code, with a search for lower electronic states, 3 runs (3 to 16 atoms): 34 to 57 s each on 8 vCPUs (AMD EPYC).", "HSE06-D3(BJ) single point in our DFT code, with a search for lower electronic states (129 atoms): 13 s on one H200.", "ωB97M-V single point in our DFT code, with a search for lower electronic states (129 atoms): 36 s on one H200.", "rev-vdW-DF2 single points on 5 structures in our DFT code, with a search for lower electronic states (135 atoms): 353 s on 16 vCPUs (Intel Xeon 6975P-C).", "RPBE single points on 5 structures in our DFT code, with a search for lower electronic states (135 atoms): 170 s on 16 vCPUs (AMD EPYC).", "HSE06-D3(BJ) single points on 5 structures in our DFT code, with a search for lower electronic states (135 atoms): 854 s on 16 vCPUs (AMD EPYC).", "ωB97M-V single points on 5 structures in our DFT code, with a search for lower electronic states (135 atoms): 10,485 s on 16 vCPUs (Intel Xeon).", "r²SCAN+rVV10 force constants by finite differences in our DFT code, 6 runs (116 to 135 atoms): 361 to 872 s each on 16 vCPUs (AMD EPYC, Intel Xeon).", "r²SCAN+rVV10 force constants by finite differences in our DFT code, 3 runs (3 to 16 atoms): 35 to 82 s each on 8 vCPUs (AMD EPYC).", "single points of a molecule or a capped cluster in HSE06-D3(BJ), ωB97M-V, r²SCAN+rVV10, in a triple-zeta basis, in our DFT code, 9 runs (3 to 26 atoms): 4 to 40 s each on 8 vCPUs (AMD EPYC, Intel Xeon).", "CCSD(T) of a molecule or a capped cluster in a triple-zeta basis, with MP2 in a quadruple-zeta one, in our DFT code, 5 runs (20 to 26 atoms): 52 to 882 s each on 16 vCPUs (AMD EPYC, Intel Xeon).", "CCSD(T) of a molecule or a capped cluster in a triple-zeta basis, with MP2 in a quadruple-zeta one, in our DFT code, 4 runs (3 to 16 atoms): 4 to 75 s each on 8 vCPUs (AMD EPYC, Intel Xeon)."]}